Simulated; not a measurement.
{"formula": "BaYAuS3", "space_group": "Cmcm", "property": "band gap", "method": {"name": "HSE06, without phonons or spin–orbit coupling, but for the values that name the coupling", "program": "dft", "known_error": "In our tests on 150 semiconductors to which it gave 1 to 4 eV, HSE06 missed the measured gap by 0.3 eV on average, and was up to about 1 eV too narrow in ionic ones."}, "notes": ["The change that spin–orbit coupling makes to the gap is from HSE06 made self-consistent with it.", "Coordinates of k are in the reciprocal axes of the conventional cell."], "values": {"band_gap_eV": 2.48, "gap_type": "indirect", "valence_top_at": "Γ", "conduction_bottom_at": "zone-boundary point k = (0, 1, 0)", "least_direct_gap_eV": 2.65, "least_direct_gap_at": "zone-boundary point k = (0, 1, 0)", "band_gap_with_spin_orbit_eV": 2.46, "least_direct_gap_with_spin_orbit_eV": 2.61}, "structure": {"cell": {"a": 4.102, "b": 13.726, "c": 10.343}, "sites": [["Ba", "4c", 0, 0.2541, 0.25], ["Y", "4a", 0, 0, 0], ["Au", "4c", 0, 0.5402, 0.25], ["S", "4c", 0, 0.9249, 0.25], ["S", "8f", 0, 0.3651, 0.5483]], "relaxed_in": "r²SCAN", "starting_structure": "a calculated one from the Open Quantum Materials Database"}, "ground_state": {"method": "r²SCAN", "program": "dft", "energy_above_hull_meV_per_atom": 72, "band_gap_eV": 1.95, "band_gap_with_spin_orbit_eV": 1.93, "magnetic_order": "none"}, "run_times": {"this_property": ["HSE06 single point with band energies (12 atoms, 48 k-points, bands at 1 k-point): 26 s on 16 vCPUs (AMD EPYC).", "HSE06 single point (12 atoms, 12 k-points): 10 s on 16 vCPUs (AMD EPYC).", "HSE06+SOC single point (12 atoms, 12 k-points): 40 s on 16 vCPUs (AMD EPYC).", "Together these used 20 vCPU-minutes."]}}